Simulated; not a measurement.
{"formula": "Ba7Au4Zn", "space_group": "Cm", "property": "magnetic ground state among collinear orders", "method": {"name": "r²SCAN", "program": "dft", "known_error": "On metals with no moment on V to Ni or in an f shell in our tests, it told rightly whether a magnet has a net moment or is an antiferromagnet in 4 of 7, gave moments to 7 of 18 that have no magnetic order, and made weak magnets' moments several times too large. Its competing phases and elements may have used any of our builds. Put on one zero, their energies agreed within 0.13 meV per atom in nine of ten, but about one magnetic run in fifty ended in another state."}, "notes": ["The moments are spins alone, and a site's is that within a sphere whose radius is about 0.4 of its atom's shortest bond.", "The values with spin–orbit coupling rest on a further run, with no atom moved and the spins started along c. All the others leave it out.", "The polarisation is averaged over about 0.1 eV."], "caution": "Some of these results are doubtful; see the notes after them.", "values": {"magnetic_order": "ferromagnetic", "kind_of_order_is_decided_in_this_method": false, "net_moment_μB_per_formula_unit": 0.15, "magnetisation_T": 0.004, "site_moments_μB": {"Zn": 0.09}, "spin_polarisation_at_fermi_level_percent": 5, "with_spin_orbit": {"net_spin_moment_μB_per_formula_unit": 0.28}, "without_it_on_the_same_k_points": {"net_spin_moment_μB_per_formula_unit": 0.28}, "list_of_orders": [{"order": "parallel spins", "energy_meV_per_magnetic_atom": 0}, {"order": "no moments", "energy_meV_per_magnetic_atom": 14.2}]}, "structure": {"cell": {"a": 15.758, "b": 4.565, "c": 14.225, "beta": 103.84}, "sites": [["Ba", "2a", 0, 0, 0], ["Ba", "2a", 0.0814, 0, 0.574], ["Ba", "2a", 0.2877, 0, 0.4324], ["Ba", "2a", 0.3887, 0, 0.7367], ["Ba", "2a", 0.5398, 0, 0.2796], ["Ba", "2a", 0.6964, 0, 0.8369], ["Ba", "2a", 0.7776, 0, 0.1392], ["Au", "2a", 0.0423, 0, 0.7876], ["Au", "2a", 0.1562, 0, 0.2072], ["Au", "2a", 0.3403, 0, 0.968], ["Au", "2a", 0.7425, 0, 0.6074], ["Zn", "2a", 0.9228, 0, 0.3691]], "relaxed_in": "r²SCAN", "starting_structure": "a calculated one from the Alexandria database"}, "ground_state": {"method": "r²SCAN", "program": "dft", "energy_above_hull_meV_per_atom": 46}, "notes_on_the_results": {"notes": ["By their coarse meshes of k-points, the list's energies can be several meV off.", "The magnetic order is undecided, since no order with opposed spins was tried. The values are for parallel spins. DFT often gives a metal weak moments that the real one lacks, so this one's may not be real.", "This is the lowest state found from two collinear starts. The list's distances and energies, per Zn, are from rougher runs with fewer k-points, on the structure relaxed from parallel spins. With the two compared states relaxed and with the full k-points, the best other state lies 11.6 meV per Zn higher."]}}